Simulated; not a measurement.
{"formula": "In3SbTe2", "space_group": "I4/mmm", "property": "Bader charges", "method": {"name": "r²SCAN+rVV10, with Bader's analysis of the density", "program": "our DFT code", "known_error": "In our tests on over 100 crystals, our DFT code's and VASP's mean charges of an element differed by 0.01 e in the median, and by about 0.3 e at most, in perchlorates, where our DFT code's match a calculation with all the electrons."}, "notes": ["Sites are numbered by element in the order of the structure's list, and are given only where an element's atoms differ by 0.05 e or more.", "A Bader charge is not an oxidation state: in a salt it's usually smaller, and in an alloy it also counts how the atoms share the space.", "Our own script averages the atoms' charges, and gives any maximum of the density on a bond between two like atoms of a non-metal or metalloid to those atoms.", "Electrons between the atoms, as in an electride, count as an atom's unless the density has a maximum there.", "The values leave out spin–orbit coupling."], "caution": "The crystal's structure or ground state is in some doubt; see the notes after the results.", "structure": {"cell": {"a": 4.33, "c": 18.442}, "sites": [["In", "2a", 0, 0, 0], ["In", "4e", 0, 0, 0.3382], ["Sb", "2b", 0, 0, 0.5], ["Te", "4e", 0, 0, 0.1707]], "relaxed_in": "r²SCAN+rVV10", "starting_structure": "a calculated one from the Alexandria database"}, "values": {"mean_charges_e": {"In": 0.63, "Sb": -0.52, "Te": -0.68}, "charges_of_unlike_sites_e": {"In1": 0.54, "In2": 0.67}, "mean_basin_volumes_Å3": {"In": 22.6, "Sb": 33.8, "Te": 35.6}}, "ground_state": {"method": "r²SCAN+rVV10", "program": "our DFT code", "energy_above_hull_meV_per_atom": 51, "magnetic_order": "none"}, "notes_on_the_results": {"notes": ["The remaining notes are on the crystal's structure and ground state.", "Another structure of this formula, one from the Materials Project in space group Immm, lies 7 meV per atom below the crystal."]}, "run_times": {"this_property": ["Our DFT code, r²SCAN+rVV10 single point with Bader charges (6 atoms, 512 k-points): 21 s on 4 vCPUs (AMD EPYC)."]}}